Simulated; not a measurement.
{"formula": "Bi3CrO7", "space_group": "C222_1", "property": "electric field gradients and quadrupole couplings", "method": {"name": "r²SCAN+U (U = 1 eV on Cr)", "program": "dft", "known_error": "In our tests on 74 crystals, none a known magnet or with a U, 83 quadrupole couplings lay typically 10% from the measured ones, but small ones can be far off, and in four salts with nearly degenerate d orbitals Fe's Mössbauer splittings were mostly 1.6 to 3 times too large."}, "notes": ["The gradients are for atoms at rest. Vzz is the tensor's principal value of largest size. A coupling is the size of eQVzz/h, for the isotope's tabulated quadrupole moment Q (Stone, IAEA, INDC(NDS)-0833, 2021, and for Bi arXiv:2503.19488). A site's number counts its element's sites in the structure's order. The gradients are calculated with harder PAW data than usual, which can change the gradients at elements other than Bi by about a tenth.", "Spin–orbit coupling is left out, which can move the gradients at and beside Bi. In our tests it moved some heavy elements' by next to nothing, and Bi's in Bi₂Se₃ by over half.", "The remaining notes are on the crystal's structure and ground state.", "r²SCAN+U can choose the wrong magnetic order, or give one to a crystal that really has none."], "caution": "Some of these results are doubtful; see the notes after them.", "values": {"sites": {"Bi1": {"Vzz_1e21_V_per_m2": -3.71, "asymmetry": 0.05, "Vzz_axis": "towards a neighbouring O", "isotope": "209Bi", "quadrupole_coupling_size_MHz": 37.9, "highest_NQR_line_MHz": 6.31}, "Bi2": {"Vzz_1e21_V_per_m2": -10.3, "asymmetry": 0.71, "isotope": "209Bi", "quadrupole_coupling_size_MHz": 105, "highest_NQR_line_MHz": 16.8}, "Cr": {"Vzz_1e21_V_per_m2": 1.44, "asymmetry": 0.41, "isotope": "53Cr", "quadrupole_coupling_size_MHz": 5.24, "highest_NQR_line_MHz": 2.69}, "O1": {"Vzz_1e21_V_per_m2": 5.57, "asymmetry": 0.29, "isotope": "17O", "quadrupole_coupling_size_MHz": 3.45, "highest_NQR_line_MHz": 1.02}, "O2": {"Vzz_1e21_V_per_m2": 0.74, "asymmetry": 0.47, "isotope": "17O", "quadrupole_coupling_size_MHz": 0.457, "highest_NQR_line_MHz": 0.132}, "O3": {"Vzz_1e21_V_per_m2": -3.01, "asymmetry": 0.08, "isotope": "17O", "quadrupole_coupling_size_MHz": 1.86, "highest_NQR_line_MHz": 0.558}, "O4": {"Vzz_1e21_V_per_m2": -7.99, "asymmetry": 0.49, "isotope": "17O", "quadrupole_coupling_size_MHz": 4.95, "highest_NQR_line_MHz": 1.42}, "O5": {"Vzz_1e21_V_per_m2": -2.79, "asymmetry": 0.94, "isotope": "17O", "quadrupole_coupling_size_MHz": 1.72, "highest_NQR_line_MHz": 0.46}}}, "structure": {"cell": {"a": 7.691, "b": 10.467, "c": 7.369}, "sites": [["Bi", "4a", 0.0431, 0, 0], ["Bi", "8c", 0.232, 0.2688, 0.7603], ["Cr", "4a", 0.5035, 0, 0], ["O", "4b", 0, 0.1425, 0.25], ["O", "4b", 0, 0.5567, 0.25], ["O", "4b", 0, 0.8562, 0.25], ["O", "8c", 0.1789, 0.3702, 0.0391], ["O", "8c", 0.1985, 0.3797, 0.4648]], "relaxed_in": "r²SCAN+U (U = 1 eV on Cr)", "starting_structure": "a calculated one from the Alexandria database"}, "ground_state": {"method": "r²SCAN+U", "program": "dft", "energy_above_hull_meV_per_atom": 119, "magnetic_order": "antiferromagnetic"}, "notes_on_the_results": {"notes": ["By Löwdin's projections, Bi1's p orbital along the axis of Vzz holds 0.54 electrons, and the two across it 0.53 each on average; Bi2's p orbital along the axis of Vzz holds 0.56 electrons, and the two across it 0.54 each on average. These counts move charge from anions to cations, so they compare only between sites with like neighbours, and to about 0.03 electron. In our tests an imbalance of under 0.2 electron followed the gradient poorly.", "The gradients are those of the magnetic state, whose order, uneven filling of the orbitals or slight distortion can give a site a gradient or an asymmetry that the structure's symmetry forbids. Where it makes a site's atoms differ, the largest is given. Vzz runs from −10.3 to −9.1 at Bi2 and from −7.99 to −6.71 at O4. An NQR line leaves out the hyperfine field of that order, which would split it.", "Where the asymmetry is near 1, Vzz's sign and axis say little.", "The remaining notes are on the crystal's structure and ground state.", "In its magnetic order, a distortion shifts atoms by up to 0.06 Å, which is averaged out in the structure that is given.", "The electrons with a U may settle in several states, and this is the lowest that a search found in this cell.", "The ground state's band edges weren't searched for again with spin–orbit coupling, so its gap with that may be too wide.", "In our tests on oxides of tetravalent or pentavalent Cr, so narrow a gap in r²SCAN with a U was typically a quarter of HSE06's. So it may be several times too narrow, though the only one that we could set against measurement was too wide."]}, "run_times": {"this_property": ["r²SCAN+U single point with electric field gradients (44 atoms, 192 k-points, spin-polarised, 800 eV cutoff): 18 min on 32 vCPUs (AMD EPYC).", "r²SCAN+U single point (44 atoms, 192 k-points, spin-polarised): 22 min on 16 vCPUs (AMD EPYC).", "Together these used 15 vCPU-hours."]}}